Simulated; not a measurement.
{"film": "amorphous In–Ga–Zn oxide (In:Ga:Zn = 4:1:1)", "defect": "an oxygen vacancy", "method": "Plane-wave PAW DFT in VASP 6.6.1, with the potentials In_d, Ga_d_GW, Zn, O and H, at 450 eV, in a periodic amorphous cell of about 72 metal atoms, made self-consistent at the one k-point (¼, ¼, ¼). Each run begins with a rough one in PBEsol, which in a charged cell gives a BRMIX warning, as it starts from neutral atoms. Every run is a single point at a structure that r²SCAN relaxed in our DFT code, in a cell that a learned potential had quenched. A defect's structure is a minimum from a search about one site. It needn't be the lowest there, nor its charge the stable one. The cell has one defect for about 100 O, and a uniform background cancels any charge. Its O are matched to the perfect film's by the least movement, which also names any vacant site, and a distance from the defect is from the nearest of that site and its H. The O K edge is the absorption of X-rays by one O's 1s electron, in the dipole approximation, as the mean of three polarisations. The cell is made self-consistent, without spin, with a whole 1s electron or half of one taken from that O and from the cell, in the meta-GGA r²SCAN or LAK. With that density held, the empty levels are found at four special k-points. A line's energy is its level, plus the cost in total energy of the whole hole in the same functional, plus one constant for each method, which puts crystalline ZnO's highest peak at 537.6 eV, the median of seven published spectra, which span 1.1 eV. Lines are Gaussians, 1 eV wide at half height, and there are no vibrations or excitations of a second electron. Everything is for 528 to 548 eV. The edge is where the cross-section first reaches 0.25 Mb, the mean energy is weighted by it, and a peak is a maximum that stands out by 3% of the highest. An initial-state shift is the depth of r²SCAN's 1s level with no hole, less the mean in the perfect cell. For that, the levels of the half of the atoms that lie furthest from the defect are aligned with the perfect cell's. The O is the hydroxyl's, or at a vacancy the one within 4 Å whose level the vacancy changes most, up or down. It's compared with the O at the same site of the perfect film. A film's spectrum would be the mean over all its O. The initial-state shifts aren't corrected for the charged defect's periodic images or background. In, Ga and Zn count as bonded to O within 2.65, 2.35 and 2.5 Å, and to H within 2.45, 2.2 and 2.25, and H to O within 1.3.", "film's_making": "The film is modelled by 7 cubic, periodic and stoichiometric cells of 174 atoms, with no surface and no hydrogen of their own. A learned potential cooled each from a melt, at 10 K/ps from 1,900 to 700 K, at no pressure. 1 more of this film's cells was dropped for beginning to crystallise. r²SCAN relaxed the cells to zero pressure, though a cube keeps a shear stress of about 1 GPa, and aged them: it put a vacancy (neutral, and +2) or a proton at each O, or a hydride beside each metal atom, relaxed, undid that and relaxed again, and kept any form that was over 0.04 eV lower with no O–O or metal–metal bond. A wider search can still find lower ones. A sputtered or ALD film isn't made so, and its structure may differ.", "known_errors": "At three sites in r²SCAN with a whole hole, a 3×3×3 mesh in place of the four k-points changed the cross-section by 1% on average, and moved the edge and peaks by at most 0.1 eV, though a faint peak can come or go. No larger cell was tried, and no second code has repeated a spectrum.", "lab_check": "Six measured peaks of crystalline β-Ga₂O₃, In₂O₃ and Mg(OH)₂ were compared with our nearest ones. On the scale that we had fixed beforehand, from the highest peaks of ZnO and MgO, r²SCAN's with a whole hole were 1.0 eV off on average, or 30% of the peaks' spacing, which misses our bar of 15%. That matched different peaks of MgO, so after seeing the spectra we set the scale here on ZnO alone. On it the miss is 0.5 eV (15%) with a whole hole in either functional, which is no fresh test. Half a hole does as well on the oxides, but gives no separate first peak in the hydroxide. The heights weren't checked, and we found no measured spectrum of a film like these or of a defect.", "series": "O K edges: oxygen vacancies in amorphous In–Ga–Zn oxide (In:Ga:Zn = 4:1:1)", "cell": {"name": "cell 2, site 136, from a later search", "atoms_with_no_defect": "In48 Ga12 Zn12 O102", "side_Å": 13.23, "film's_density_g/cm³": 6.37}, "charge": "+2", "metals_about_the_vacant_site_in_the_perfect_film": "In4", "atoms_within_4_Å_of_the_defect_or_described_below,_by_their_numbers_in_this_cell,_xyz_in_Å": "the vacant site: 0.00 0.00 0.00; O 114: 0.60 -1.36 0.78; O 131: -1.10 0.54 -1.22; In 31: -1.16 -1.43 -0.68; In 35: 0.49 2.25 -0.21; O 126: 1.58 1.11 1.34; In 27: 2.45 -0.27 -0.10; In 8: 0.32 -0.09 2.53; O 162: 1.89 1.14 -1.60; O 135: -1.27 2.26 0.85; In 41: 0.09 1.07 -2.96; In 30: -2.78 1.73 -0.65; O 156: -0.09 -3.10 -1.25; O 140: -2.70 -1.99 0.74; O 138: 0.40 -0.93 -3.30; O 98: -0.19 3.00 -2.09; O 99: 2.84 -1.81 -1.57; In 44: 0.69 -3.61 0.66; Zn 68: 1.31 -2.57 -2.63; O 167: -2.61 -1.99 -2.23", "about_this_form": ["The film doesn't go back once this defect is undone, so its changes include a lasting rearrangement."], "O": "atom 114", "is": "the most changed O within 4 Å", "neighbours_(and_how_many_O_each_metal_has)": "In at 2.19 Å (5 O), In at 2.25 Å (5 O), In at 2.29 Å (5 O), In at 2.32 Å (6 O)", "from_the_defect_Å": 1.68, "in_the_perfect_film": "In at 2.10 Å (5 O), In at 2.12 Å (6 O), In at 2.16 Å (6 O), In at 2.24 Å (6 O)", "moved_from_there_Å": 1.03, "initial-state_shift_in_r²SCAN_eV": 0.55, "of_which_the_change_from_the_perfect_film_eV": 0.72, "absorption_in_the_perfect_film": {"cross-section_in_Mb_at_every_0.5_eV_from_528_eV": {"r²SCAN, whole hole": "0.00 0.00 0.00 0.00 0.00 0.02 0.07 0.18 0.36 0.64 0.89 0.89 0.75 0.62 0.57 0.57 0.64 0.73 0.72 0.64 0.67 0.85 0.94 0.91 0.77 0.61 0.53 0.48 0.43 0.39 0.38 0.38 0.36 0.31 0.28 0.26 0.28 0.32 0.32 0.30 0.28", "r²SCAN, half a hole": "0.00 0.00 0.00 0.01 0.02 0.06 0.13 0.24 0.42 0.66 0.83 0.91 0.80 0.66 0.63 0.65 0.72 0.76 0.72 0.68 0.79 0.97 1.16 1.19 0.98 0.81 0.70 0.61 0.55 0.50 0.51 0.49 0.43 0.36 0.32 0.33 0.37 0.39 0.36 0.33 0.31", "LAK, whole hole": "0.00 0.00 0.00 0.00 0.01 0.02 0.08 0.19 0.36 0.62 0.83 0.83 0.73 0.63 0.58 0.57 0.63 0.70 0.69 0.61 0.64 0.81 0.90 0.88 0.74 0.58 0.51 0.46 0.42 0.40 0.39 0.39 0.36 0.31 0.27 0.26 0.29 0.32 0.32 0.30 0.28"}, "peaks_in_eV_(and_Mb)": {"r²SCAN, whole hole": "533.2 (0.92), 536.7 (0.74), 539.1 (0.94), 546.7 (0.33)", "r²SCAN, half a hole": "533.4 (0.91), 536.5 (0.76), 539.3 (1.21), 546.4 (0.39)", "LAK, whole hole": "533.2 (0.85), 536.7 (0.71), 539.1 (0.90), 546.6 (0.33)"}, "edge_eV": {"r²SCAN, whole hole": 531.73, "r²SCAN, half a hole": 531.55, "LAK, whole hole": 531.72}, "mean_energy_eV": {"r²SCAN, whole hole": 538.51, "r²SCAN, half a hole": 538.72, "LAK, whole hole": 538.54}}, "absorption_with_the_defect": {"cross-section_in_Mb_at_every_0.5_eV_from_528_eV": {"r²SCAN, whole hole": "0.00 0.00 0.00 0.00 0.00 0.03 0.11 0.35 0.71 1.05 1.24 1.12 0.93 0.69 0.55 0.55 0.52 0.51 0.55 0.60 0.64 0.69 0.66 0.54 0.42 0.38 0.35 0.33 0.32 0.35 0.40 0.44 0.42 0.38 0.32 0.28 0.30 0.31 0.33 0.35 0.34", "r²SCAN, half a hole": "0.00 0.00 0.00 0.00 0.02 0.08 0.22 0.43 0.70 1.02 1.25 1.34 1.17 0.85 0.73 0.67 0.62 0.64 0.70 0.76 0.82 0.88 0.81 0.65 0.55 0.48 0.42 0.39 0.39 0.43 0.48 0.49 0.48 0.41 0.35 0.35 0.35 0.36 0.38 0.37 0.36", "LAK, whole hole": "0.00 0.00 0.00 0.00 0.01 0.03 0.13 0.38 0.73 1.05 1.20 1.07 0.89 0.67 0.56 0.56 0.50 0.48 0.52 0.55 0.60 0.65 0.64 0.52 0.41 0.37 0.34 0.32 0.31 0.35 0.41 0.44 0.42 0.37 0.32 0.28 0.30 0.31 0.33 0.34 0.33"}, "peaks_in_eV_(and_Mb)": {"r²SCAN, whole hole": "533.0 (1.24), 538.6 (0.69), 543.5 (0.44)", "r²SCAN, half a hole": "533.5 (1.34), 538.5 (0.88), 543.3 (0.49)", "LAK, whole hole": "533.0 (1.20), 538.7 (0.66), 543.5 (0.44)"}, "edge_eV": {"r²SCAN, whole hole": 531.34, "r²SCAN, half a hole": 531.08, "LAK, whole hole": 531.29}, "mean_energy_eV": {"r²SCAN, whole hole": 537.95, "r²SCAN, half a hole": 537.96, "LAK, whole hole": 537.95}}, "change_from_the_perfect_film_eV": {"edge": {"r²SCAN, whole hole": -0.4, "r²SCAN, half a hole": -0.47, "LAK, whole hole": -0.43}, "mean energy": {"r²SCAN, whole hole": -0.56, "r²SCAN, half a hole": -0.76, "LAK, whole hole": -0.59}}, "run_times": ["r²SCAN ground state, with core levels and field gradients, in VASP, 2 runs (173 to 174 atoms): 924 to 928 s each on 16 vCPUs (AMD EPYC).", "r²SCAN single point with a core hole, and its absorption at that density, in VASP, 2 runs (173 to 174 atoms): 1,990 to 2,325 s each on 16 vCPUs (Intel Xeon).", "r²SCAN single point with half a core hole, and its absorption at that density, in VASP, 2 runs (173 to 174 atoms): 2,736 to 3,059 s each on 16 vCPUs (AMD EPYC).", "LAK single point with a core hole, and its absorption at that density, in VASP, 2 runs (173 to 174 atoms): 2,565 to 2,962 s each on 16 vCPUs (AMD EPYC).", "LAK ground state, with core levels and field gradients, in VASP, 2 runs (173 to 174 atoms): 750 to 1,114 s each on 16 vCPUs (Intel Xeon)."]}